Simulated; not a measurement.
{"formula": "RhI2Br", "space_group": "C2/m", "property": "electric field gradients and quadrupole couplings", "method": {"name": "r²SCAN+rVV10", "program": "dft", "known_error": "In our tests on 74 crystals, 83 quadrupole couplings of various elements lay typically 10% from the measured ones, and within 25% four times in five, though small ones can be far off."}, "notes": ["The gradients are for atoms at rest. Vzz is the tensor's principal value of largest size. A coupling is the size of eQVzz/h, for the isotope's tabulated quadrupole moment Q (Stone, IAEA, INDC(NDS)-0833, 2021).", "Spin–orbit coupling is left out, which can move the gradients at and beside I. In our tests it moved some heavy elements' by next to nothing, and Bi's in Bi₂Se₃ by over half."], "caution": "The crystal's structure or ground state is in some doubt; see the notes after the results.", "values": {"sites": {"Rh": {"Vzz_1e21_V_per_m2": 1.63, "asymmetry": 0.57}, "I": {"Vzz_1e21_V_per_m2": -66.3, "asymmetry": 0.25, "isotope": "127I", "quadrupole_coupling_size_MHz": 1102, "highest_NQR_line_MHz": 327}, "Br": {"Vzz_1e21_V_per_m2": -38.1, "asymmetry": 0.3, "Vzz_axis": "at 89° to its shortest bond (to Rh)", "isotope": "79Br", "quadrupole_coupling_size_MHz": 284, "highest_NQR_line_MHz": 144}}}, "structure": {"cell": {"a": 6.719, "b": 11.364, "c": 6.748, "beta": 108.17}, "sites": [["Rh", "4g", 0, 0.1636, 0], ["I", "8j", 0.2451, 0.3255, 0.2326], ["Br", "4i", 0.2108, 0, 0.2241]], "relaxed_in": "r²SCAN+rVV10", "starting_structure": "a calculated one, made by putting other elements into a structure from the Materials Project or the Crystallography Open Database and relaxing it with the learned potential PET-OMat"}, "ground_state": {"method": "r²SCAN+rVV10", "program": "dft", "energy_above_hull_meV_per_atom": 4, "magnetic_order": "none"}, "notes_on_the_results": {"notes": ["By Löwdin's projections, Br's p orbital along the axis of Vzz holds 1.97 electrons, and the two across it 1.65 each on average. These counts move charge from anions to cations, so they compare only between sites with like neighbours, and to about 0.03 electron. In our tests such counts followed large changes of a gradient, but not always those of about 10%.", "The remaining notes are on the crystal's structure and ground state.", "In our tests on compounds of Rh, Ir, Pd, Pt or Au with oxygen or a halogen, so narrow a gap in r²SCAN+rVV10 was typically 45 to 65% narrower than HSE06's, which may itself be too wide."]}, "run_times": {"this_property": ["r²SCAN+rVV10 single point with electric field gradients (8 atoms, 180 k-points): 38 s on 4 vCPUs (Intel Xeon).", "r²SCAN+rVV10 single point (8 atoms, 180 k-points): 43 s on 4 vCPUs (Intel Xeon).", "Together these used 5.4 vCPU-minutes."]}}